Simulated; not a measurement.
{"step": "cyclo[CH2CH2CH2CHCH]* → cyclo[CH2CH2CHCHCH]* + H*", "face": "Mo₃Si(110)", "about": "Part of a network of reactions for the thermal atomic layer deposition of Mo3Si on itself. The slab was cut from the crystal at rev-vdW-DF2's lattice (a = 4.891 Å), and is 6.7 Å thick, with its lowest 44% of atoms held and Si outermost. In rev-vdW-DF2 it had the lowest surface energy of 15 endings of 5 low-index faces that aren't polar, each in its smallest cell, at chemical potentials midway between those of the film's equilibria with its two neighbouring solids. In rev-vdW-DF2's tests of this slab with Cl, CO and an adatom, a finer k-mesh than the energies' moved an energy of adsorption by up to 0.008 eV (0.5%), a wider cell (where the site was the same) by 0.005 eV (0.3%), and more held layers by 0.05 eV (3.1%), where the percentages are of those energies' mean size.", "method": "Plane-wave PAW DFT in our DFT code. rev-vdW-DF2 made the structures and vibrations, from starts that learned potentials proposed, and r²SCAN+rVV10, optB88-vdW and RPBE are single points on those structures. optB88-vdW is close kin to rev-vdW-DF2, so their agreement shows little, and RPBE has no dispersion, so it binds large fragments too weakly. A star marks what is adsorbed. Each fragment is alone in its cell on a clean face, where a film that grows is crowded and rough. Energies are electronic, with no zero-point energy unless they say so. The slab is Mo48Si24, with its lowest 32 atoms held, in a cell of 1.35 nm² by 25 Å, with a dipole correction. Its k-mesh is 2×2 shifted for structures and 3×3 shifted for energies, which are extrapolated from a Gaussian smearing of 0.2 eV. Each energy had a search for lower electronic states. rev-vdW-DF2's also tested for a magnet, and the other methods have spin only where it found one. Wavenumbers are with the slab held still, so by the reduced mass the stretch of a bond to one of its atoms is too low, by up to about half where that atom is much the lighter. Reactants and products are each at their lowest found, and apart, from runs that aren't among those timed here. Free molecules and solids were relaxed in rev-vdW-DF2 too, in cells and meshes of their own, and each method has one cutoff for them and the slab. Atoms count as bonded within 1.22 times the sum of their covalent radii plus 0.1 Å, and hollows of different stacking aren't told apart.", "search": "The learned potential PET-MAD began 18 scans and 40 guesses with the bonds half made, and refined the lowest, which it also tried at 24 other places. Another learned potential climbed from 32 copies of the lowest tops. DFT tried 4 of the lowest paths, and a lower one may exist. Moves between sites and conformers are taken to be faster than the step. One calculator jumped between all these structures, which is the likely cause of any warning on its trajectory's energy.", "known_errors": ["Against 15 barriers of small molecules on Ru, Rh, Ir and NiAl, derived from measurements (three are those of functionals that match molecular beams, one of them RPBE), the mean absolute error was 0.41 eV (46% of the mean size) in rev-vdW-DF2, 0.50 (55%) in r²SCAN+rVV10, 0.35 (39%) in optB88-vdW and 0.16 (18%) in RPBE. On average rev-vdW-DF2 put the 7 from the gas 0.56 eV (77%) too low, the 5 splittings on the surface 0.29 eV (31%) too low and the 3 recombinations 0.28 eV (22%) too high. In rev-vdW-DF2, 29 differences between them of over 0.2 eV (0.87 on average) were 58% off, and 86% had the right sign. So rev-vdW-DF2 missed our pass mark (0.2 eV and 25%, with differences under 50% off and 85% right in sign). RPBE met it. Trends between faces are barely tested. No measured case had a halogen, a precursor or a large ligand, or was on Mo or a silicide.", "A random 162 steps were searched again on PET-MAD alone, about three times as hard and from another seed. In rev-vdW-DF2 its top was over 0.1 eV lower (about 14% of a typical barrier) in 24, and that much higher in 11. Only 10 of the lower ones were converged saddles that lead to the products, and those were at most 0.5 eV lower.", "As a test of the program alone, VASP made r²SCAN+rVV10 single points on the same structures for 1099 steps of smaller fragments without spin. Its barriers differed from our DFT code's by a mean 0.004 eV (0.6% of their mean size), and by at most 0.03."], "outcome": "The top is a saddle that was converged on DFT's forces, with a negative curvature along its mode. DFT relaxations from its two sides gave the structures before and after it. Those could stop at 0.05 eV/Å, so either may be a shelf and no true minimum.", "top_above_the_reactants_eV": {"rev-vdW-DF2": 0.77, "r²SCAN+rVV10": 0.82, "optB88-vdW": 0.84, "RPBE": 0.88, "range": "0.11 eV, 13% of their mean size (0.07 eV without RPBE)"}, "top_above_the_free_molecule_eV": {"rev-vdW-DF2": -0.1, "r²SCAN+rVV10": -0.09, "optB88-vdW": -0.01, "RPBE": 1.09, "range": "1.19 eV, 369% of their mean size (0.09 eV without RPBE)", "signs": "differ, but only by RPBE's"}, "reaction_energy_eV": {"rev-vdW-DF2": 0.28, "r²SCAN+rVV10": 0.26, "optB88-vdW": 0.32, "RPBE": 0.35, "range": "0.09 eV, 30% of their mean size (0.06 eV without RPBE)", "signs": "agree"}, "rates": {"about": "By transition-state theory, at kT/h over the highest in free energy of the top and the two sides, with no tunnelling, diffusion or count of equivalent paths. Where two fragments meet, a constant is per site, and is to be multiplied by both coverages. The adsorbate's atoms vibrate harmonically on a rigid slab, with imaginary modes and those under 50 cm⁻¹ raised to that, which understates the entropy of what is loosely bound.", "°C": [200, 300, 400], "forward": {"rev-vdW-DF2_zero_point_change_to_the_top_eV": -0.17, "rev-vdW-DF2_prefactor_over_the_top_at_300_°C_per_s": "9.0e+12", "log10_rate_constant_per_s": {"rev-vdW-DF2": [6.5, 7.7, 8.5], "r²SCAN+rVV10": [5.9, 7.2, 8.1], "optB88-vdW": [5.7, 7.0, 8.0], "RPBE": [5.3, 6.7, 7.7], "range": [1.2, 1.0, 0.8], "range_without_RPBE": [0.8, 0.7, 0.5]}}, "backward": {"rev-vdW-DF2_zero_point_change_to_the_top_eV": -0.06, "rev-vdW-DF2_prefactor_over_the_top_at_300_°C_per_s": "5.8e+12", "log10_rate_constant_per_s": {"rev-vdW-DF2": [8.2, 9.0, 9.6], "r²SCAN+rVV10": [7.5, 8.4, 9.1], "optB88-vdW": [7.8, 8.7, 9.4], "RPBE": [7.8, 8.7, 9.4], "range": [0.7, 0.6, 0.5], "range_without_RPBE": [0.7, 0.6, 0.5]}}, "from_the_gas": {"about": "Of an ideal gas that is trapped at every collision, and then either leaves or takes this step, on 15 sites a nm².", "collisions_per_site_and_s_at_10_Pa": [9800.0, 8900.0, 8200.0], "log10_chance_per_collision": {"rev-vdW-DF2": [-2.8, -3.1, -3.3], "r²SCAN+rVV10": [-2.9, -3.2, -3.3], "optB88-vdW": [-3.8, -3.9, -3.9], "RPBE": [-15.5, -13.6, -12.2], "range": [12.7, 10.5, 8.9], "range_without_RPBE": [1.0, 0.8, 0.6]}}}, "in_rev-vdW-DF2": {"apart": {"cyclo[CH2CH2CH2CHCH]*": "C to 1 Mo; C to 1 Mo and 1 Si", "cyclo[CH2CH2CHCHCH]*": "C to 1 Mo; C to 1 Si", "H*": "H to 3 Mo"}, "along_the_path": {"before": {"eV_against_the_top_on_the_structures_mesh": -0.32, "parting_C5–H6_Å": 1.18, "bonded": "C to 1 Si; C to 1 Mo and 1 Si; C to 1 Mo; H to 1 Mo"}, "top": {"eV_against_the_top_on_the_structures_mesh": 0.0, "parting_C5–H6_Å": 1.71, "bonded": "C to 1 Si; C to 1 Mo (×2); H to 1 Mo"}, "after": {"eV_against_the_top_on_the_structures_mesh": -0.18, "parting_C5–H6_Å": 2.43, "bonded": "C to 1 Si; C to 1 Mo; H to 2 Mo and 1 Si"}}, "at_the_top": {"bonds_to_the_slab_Å": {"C1–Si(s)": [1.93], "C3–Mo(s)": [2.45], "C5–Mo(s)": [2.53], "H6–Mo(s)": [1.81]}, "own_bonds_Å": {"C1–C3": 1.51, "C3–C5": 1.41, "C5–C8": 1.52, "C1–C11": 1.55, "C8–C11": 1.55}, "bader_charge_e": -0.9, "bader_charges_e": {"C1": -0.58, "C3": -0.17, "C5": -0.11, "C8": 0.04, "C11": 0.03}, "work_function_eV": {"clean": 4.7, "with_it": 4.18}, "d_band_centre_of_the_bonded_atoms_when_clean_eV": -0.28, "largest_move_of_a_slab_atom_Å": 0.24, "wavenumbers_cm-1": "712i 72 99 130 183 223 293 400 495 528 688 726 773 793 870 888 921 948 983 1007 1026 1076 1138 1180 1220 1242 1261 1302 1382 1419 1430 1527 2851 2916 2947 2977 2990 3053 3090", "structure_Å": "C1 0.00 0.00 1.99; H2 -0.89 -0.39 2.50; C3 1.08 -1.02 1.75; H4 0.85 -2.08 1.61; C5 2.34 -0.56 2.17; H6 3.38 0.00 0.94; H7 3.12 -1.27 2.46; C8 2.17 0.73 2.96; H9 2.33 0.48 4.03; H10 2.90 1.51 2.70; C11 0.71 1.18 2.70; H12 0.19 1.45 3.63; H13 0.70 2.09 2.07; Si(s) -0.26 0.30 0.10; Mo(s) 2.26 -0.59 -0.35"}}, "notes": ["In RPBE the reactant lies above the free molecule at this structure, so that method's rates here mean little.", "No barrier was sought between the gas and its adsorbed state."], "run_times": ["a search for a fragment's poses with the learned potential PET-MAD (85 atoms): 524 s on 16 vCPUs (AMD EPYC).", "a search for a step's saddles with the learned potential PET-MAD (85 atoms): 982 s on 16 vCPUs (AMD EPYC).", "rev-vdW-DF2 search for a saddle and its ends in our DFT code, with the learned potential PET-MAD choosing the steps, 2 runs (85 atoms): 1,020 to 1,069 s each on 16 vCPUs (Intel Xeon).", "rev-vdW-DF2 relaxation of a slab in our DFT code (72 atoms): 31 s on 16 vCPUs (AMD EPYC).", "rev-vdW-DF2 single point on a slab in our DFT code, with a search for lower electronic states, 3 runs (72 to 85 atoms): 15 to 281 s each on 16 vCPUs (AMD EPYC).", "r²SCAN+rVV10 single point on a slab in our DFT code, with a search for lower electronic states, 2 runs (72 to 85 atoms): 108 to 258 s each on 16 vCPUs (AMD EPYC, Intel Xeon).", "optB88-vdW single point on a slab in our DFT code, with a search for lower electronic states, 2 runs (72 to 85 atoms): 43 to 53 s each on 16 vCPUs (AMD EPYC).", "RPBE single point on a slab in our DFT code, with a search for lower electronic states, 2 runs (72 to 85 atoms): 35 to 60 s each on 16 vCPUs (AMD EPYC, Intel Xeon).", "searches for saddles and their ends with a learned potential, and not DFT (85 atoms): 17 s on one shared H100.", "rev-vdW-DF2 force constants of an adsorbate by finite differences in our DFT code, 3 runs (85 atoms): 327 to 1,175 s each on 16 vCPUs (AMD EPYC, Intel Xeon)."]}